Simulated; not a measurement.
{"material": "amorphous SiO₂/largely crystalline HfO₂ with an oxide layer of 50% Sc and 50% W", "family": "dipole layers between amorphous silica and largely crystalline hafnia", "design": {"dopant": "W", "codopant": "Sc", "share": 50}, "added_cations_1e14_per_cm2": {"Sc": 3.63, "W": 3.63}, "method": "Learned potentials made this structure. NEP89 quenched the two films, and PET-MAD relaxed them, and then, with every mass set to 25 u, melted the middle of the stack at 5000 K, held it at 3200 K for 4.5 ps, cooled it to 1400 K in 9 ps and then to 100 K, and relaxed it. r²SCAN at 500 eV (PAW, Γ point, dipole correction) then relaxed it for up to 12 steps, towards 0.12 eV/Å. Atoms tagged 0 stayed where the potentials put them, and those tagged 2 moved as one body. The undoped stacks' and crystalline oxides' values were calculated beforehand in the DFT code, with the same PAW files. A threshold shift is the vacuum step of a blank, which is the same stack with a layer of HfO₂, less this stack's.", "check_against_measurements": "This method missed its check: for six elements, differences between mean shifts were 0.32 V off, where 0.25 was allowed and predicting no change gives 0.44. That supports a large change's direction, and not its size. The other quantities are unchecked. Measured with Sc alone, in other stacks: −0.05 V for a whole film of its oxide, with fixed charge taken out (Adachi et al., ECS Transactions 11(4), 157, 2007). No measured shift was compared for W.", "limits": "There is no silicon channel, gate metal or fixed charge, and the layer was put at the interface by hand. The potentials have no explicit long-range electrostatics. PET-MAD's energies favour large dipoles more than r²SCAN's do, so it probably exaggerates differences between layers. The slab's free faces can set its gap. The melt's height is fixed by an assumed volume for each oxide, which the added thickness mostly repeats.", "note": "This is one small glass. Its step scatters from glass to glass by 0.6 to 1.2 V, depending on the layer, so only the mean of many is a prediction. A state's shares are as the DFT code divides it among the atoms, and another division would give other shares.", "zero_of_the_shifts": "The blank only adds HfO₂ to HfO₂, which should shift nothing, yet its vacuum step lies 0.26 ± 0.05 V from that of the stack with no layer, for an unknown cause. So the zero of these shifts is unsure by about that much, and those from the blank were mostly more negative than the measured ones. This layer's mean shift is negative from the blank and positive from the stack with no layer, so the calculation doesn't show which way it moves a threshold.", "threshold_shift_of_all_cells_V": {"mean": -0.121, "standard_error": 0.074, "cells": 128, "mean_from_the_stack_with_no_layer": 0.144}, "r2SCAN": {"vacuum_step_hafnia_less_silica_eV": -0.414, "slab_gap_eV": 3.353, "highest_filled_state_shares": {"O": 0.95, "Si": 0.0, "Hf": 0.05, "Sc": 0.0, "W": 0.0}, "lowest_empty_state_shares": {"O": 0.4, "Si": 0.01, "Hf": 0.06, "Sc": 0.06, "W": 0.47}, "threshold_shift_V": -0.585, "largest_force_left_eV_per_angstrom": 0.114, "dopants": {"Sc": {"effective_coordination_number": 4.96, "oxygen_bond_angstrom": 2.072, "share_of_its_oxygens_on_Si": 0.42, "share_of_its_oxygens_on_Hf": 0.47}, "W": {"effective_coordination_number": 4.17, "oxygen_bond_angstrom": 1.809, "share_of_its_oxygens_on_Si": 0.11, "share_of_its_oxygens_on_Hf": 0.56}}, "Si_O_Si_bridges": 43, "oxygens_on_one_Si": 10, "O_O_bonds": 0}, "structure_from_the_learned_potentials": {"cell_angstrom": [10.5, 10.5, 30.0], "elements": "O O Si Si Si Si O Si O O O Si O O O O O O O O Si Si Si Si O O O O O O O Si O O O O O O Si O Si O O O Si Si Si Si O O Si Si Si O O O Si O O O O O O Si Si Si O O O O O O Hf O O O Hf O Hf O O Hf Hf O Hf O O O O Hf O Hf Hf O O O O O O O O O O O O O O O O Hf O O Hf Hf O Hf O O O O Hf Hf Hf O Hf Hf Hf Hf O O O O O O Hf O O O O Hf Hf O O Hf O O O O O O O Sc O O O W Sc O O Sc O Sc O W O O O O W W", "tags": "01000011111001110101001001000010001001101101101111101111101100010011000011211122222122212221112211222121211111121222211212121221121122211211212111111111111111111111111111", "positions_angstrom": [[1.488, 1.186, 7.038], [3.111, 1.086, 10.155], [5.208, 3.607, 6.382], [2.001, 6.512, 8.603], [0.108, 1.765, 7.732], [2.524, 10.424, 6.812], [9.154, 1.133, 14.013], [7.851, 2.076, 14.232], [0.453, 1.394, 11.646], [4.937, 9.838, 10.352], [8.081, 3.572, 13.711], [10.142, 4.735, 8.032], [2.964, 9.984, 8.33], [1.319, 9.706, 10.918], [6.993, 8.289, 10.556], [6.558, 1.426, 13.449], [0.076, 7.246, 5.238], [9.42, 7.836, 15.815], [6.92, 10.474, 6.25], [6.241, 9.315, 12.675], [5.449, 0.636, 6.584], [6.545, 5.991, 6.523], [4.348, 4.703, 11.719], [3.738, 6.014, 6.247], [5.057, 3.62, 7.998], [6.783, 4.103, 10.116], [7.717, 6.801, 5.767], [5.443, 2.107, 5.905], [2.614, 6.814, 5.414], [1.752, 9.341, 5.88], [2.402, 7.156, 9.982], [5.653, 4.68, 9.061], [9.348, 0.839, 7.223], [1.266, 7.563, 7.606], [9.678, 8.217, 10.516], [9.539, 5.99, 7.211], [3.376, 6.123, 7.832], [4.314, 7.778, 11.678], [9.448, 4.311, 13.2], [9.103, 8.836, 6.353], [5.596, 8.733, 11.312], [0.065, 1.617, 9.315], [10.342, 3.314, 7.252], [8.729, 0.039, 10.65], [8.336, 4.055, 10.529], [9.23, 7.217, 6.167], [1.956, 0.663, 11.236], [6.082, 10.36, 13.883], [4.56, 5.137, 10.152], [9.129, 4.452, 9.215], [9.661, 1.348, 10.635], [4.172, 0.146, 9.209], [2.82, 7.071, 11.539], [8.98, 4.916, 11.756], [0.212, 3.382, 13.45], [1.441, 7.59, 12.244], [0.305, 8.642, 11.685], [7.96, 9.428, 8.447], [4.217, 3.156, 12.004], [8.64, 2.525, 10.963], [6.523, 4.466, 5.956], [3.907, 4.44, 5.819], [3.986, 0.092, 6.064], [8.338, 9.072, 10.017], [1.427, 7.761, 5.99], [8.323, 10.082, 7.021], [5.532, 5.307, 12.753], [3.016, 5.567, 12.099], [5.176, 6.732, 6.056], [1.083, 5.178, 8.643], [6.45, 5.825, 8.174], [5.37, 0.556, 8.204], [7.602, 1.858, 20.549], [5.935, 2.931, 20.658], [7.507, 4.306, 22.94], [0.213, 8.666, 18.685], [7.067, 0.481, 16.974], [5.628, 4.065, 17.614], [7.508, 8.087, 24.318], [0.513, 6.84, 22.737], [4.008, 4.312, 22.949], [5.758, 5.422, 23.223], [4.006, 8.09, 24.324], [9.265, 5.705, 21.082], [5.758, 0.178, 23.231], [0.508, 4.311, 22.949], [9.257, 1.541, 24.711], [0.761, 3.349, 19.493], [2.257, 1.546, 24.719], [4.007, 2.842, 24.342], [5.758, 1.543, 24.709], [9.075, 9.626, 19.371], [7.444, 7.018, 20.629], [7.375, 0.514, 18.996], [2.258, 9.238, 24.755], [2.258, 3.99, 24.762], [9.244, 2.992, 20.958], [4.066, 8.602, 19.077], [9.254, 3.986, 24.76], [0.51, 9.565, 22.939], [4.0, 1.592, 22.756], [5.67, 8.247, 20.856], [2.256, 6.795, 24.702], [6.945, 5.393, 15.483], [7.506, 1.588, 22.754], [1.183, 6.205, 16.157], [7.56, 2.218, 15.844], [5.709, 5.768, 21.138], [2.542, 2.119, 14.98], [5.469, 4.544, 19.486], [5.839, 0.33, 21.09], [3.996, 6.841, 22.738], [9.352, 9.687, 14.847], [0.51, 8.088, 24.324], [5.76, 9.234, 24.75], [2.258, 0.184, 23.236], [7.508, 9.561, 22.932], [2.163, 8.252, 20.848], [8.085, 3.024, 18.718], [4.006, 9.565, 22.939], [0.413, 1.7, 20.598], [0.507, 2.841, 24.343], [4.152, 1.671, 20.672], [9.259, 6.791, 24.691], [0.522, 7.238, 20.576], [9.258, 5.422, 23.223], [2.257, 5.428, 23.228], [3.843, 7.226, 20.668], [3.946, 5.909, 19.09], [5.761, 3.988, 24.761], [9.689, 5.615, 14.173], [2.26, 0.924, 21.008], [5.756, 6.794, 24.689], [0.509, 1.593, 22.756], [7.508, 2.839, 24.339], [0.498, 5.865, 19.06], [9.201, 0.395, 21.06], [9.256, 9.231, 24.749], [7.349, 8.506, 19.195], [9.388, 4.456, 19.491], [9.259, 0.178, 23.232], [3.622, 3.425, 19.901], [7.506, 6.834, 22.735], [2.235, 4.732, 19.16], [2.815, 3.699, 17.37], [4.573, 0.624, 19.064], [4.687, 3.55, 14.864], [2.223, 5.658, 21.049], [5.866, 9.514, 17.484], [7.446, 5.513, 19.226], [8.945, 10.196, 16.977], [7.407, 3.975, 17.028], [2.391, 0.923, 17.436], [4.305, 6.372, 15.146], [10.007, 9.13, 13.013], [5.549, 9.544, 19.325], [4.115, 1.925, 13.542], [4.583, 0.112, 14.27], [7.199, 9.987, 15.026], [0.703, 10.206, 17.437], [0.582, 10.485, 15.363], [0.806, 1.543, 13.846], [10.443, 0.753, 18.91], [10.007, 6.151, 15.89], [9.296, 5.016, 17.132], [5.022, 1.559, 16.67], [2.499, 0.911, 12.732], [9.237, 8.204, 20.819], [3.345, 2.16, 16.622], [5.395, 5.183, 14.609]]}, "structure_after_r2SCAN": {"cell_angstrom": [10.5, 10.5, 30.0], "elements": "O O Si Si Si Si O Si O O O Si O O O O O O O O Si Si Si Si O O O O O O O Si O O O O O O Si O Si O O O Si Si Si Si O O Si Si Si O O O Si O O O O O O Si Si Si O O O O O O Hf O O O Hf O Hf O O Hf Hf O Hf O O O O Hf O Hf Hf O O O O O O O O O O O O O O O O Hf O O Hf Hf O Hf O O O O Hf Hf Hf O Hf Hf Hf Hf O O O O O O Hf O O O O Hf Hf O O Hf O O O O O O O Sc O O O W Sc O O Sc O Sc O W O O O O W W", "tags": "01000011111001110101001001000010001001101101101111101111101100010011000011211122222122212221112211222121211111121222211212121221121122211211212111111111111111111111111111", "positions_angstrom": [[1.488, 1.186, 7.038], [3.134, 1.11, 10.158], [5.208, 3.607, 6.382], [2.001, 6.512, 8.603], [0.108, 1.765, 7.732], [2.524, 10.424, 6.812], [9.117, 1.328, 13.964], [7.807, 2.261, 14.174], [0.467, 1.456, 11.651], [4.947, 9.848, 10.333], [8.024, 3.748, 13.627], [10.142, 4.735, 8.032], [2.964, 9.984, 8.33], [1.393, 9.766, 11.026], [7.015, 8.368, 10.636], [6.528, 1.566, 13.404], [0.076, 7.246, 5.238], [9.554, 8.083, 15.824], [6.92, 10.474, 6.25], [6.132, 9.427, 12.713], [5.449, 0.636, 6.584], [6.545, 5.991, 6.523], [4.383, 4.789, 11.683], [3.738, 6.014, 6.247], [5.057, 3.62, 7.998], [6.771, 4.097, 10.113], [7.717, 6.801, 5.767], [5.443, 2.107, 5.905], [2.614, 6.814, 5.414], [1.752, 9.341, 5.88], [2.372, 7.166, 9.988], [5.653, 4.68, 9.061], [9.348, 0.839, 7.223], [1.266, 7.563, 7.606], [9.703, 8.332, 10.55], [9.539, 5.99, 7.211], [3.376, 6.123, 7.832], [4.279, 7.838, 11.676], [9.39, 4.506, 13.153], [9.103, 8.836, 6.353], [5.579, 8.782, 11.344], [0.061, 1.644, 9.315], [10.342, 3.314, 7.252], [8.699, 0.134, 10.63], [8.326, 4.115, 10.523], [9.23, 7.217, 6.167], [1.996, 0.748, 11.284], [6.041, 10.516, 13.888], [4.553, 5.194, 10.109], [9.104, 4.456, 9.188], [9.669, 1.418, 10.65], [4.172, 0.146, 9.209], [2.794, 7.11, 11.549], [8.934, 5.073, 11.691], [0.165, 3.59, 13.389], [1.411, 7.614, 12.261], [0.318, 8.73, 11.744], [7.96, 9.428, 8.447], [4.302, 3.243, 11.981], [8.689, 2.618, 11.011], [6.523, 4.466, 5.956], [3.907, 4.44, 5.819], [3.986, 0.092, 6.064], [8.34, 9.143, 10.04], [1.427, 7.761, 5.99], [8.323, 10.082, 7.021], [5.589, 5.482, 12.617], [3.026, 5.604, 12.088], [5.176, 6.732, 6.056], [1.083, 5.178, 8.643], [6.45, 5.825, 8.174], [5.37, 0.556, 8.204], [7.425, 2.337, 20.503], [5.778, 3.436, 20.598], [7.336, 4.83, 22.909], [0.071, 9.076, 18.753], [6.983, 0.759, 16.926], [5.527, 4.593, 17.535], [7.337, 8.611, 24.288], [0.342, 7.365, 22.706], [3.837, 4.836, 22.918], [5.587, 5.947, 23.192], [3.835, 8.614, 24.293], [9.115, 6.206, 21.047], [5.587, 0.703, 23.2], [0.337, 4.835, 22.918], [9.086, 2.065, 24.68], [0.611, 3.817, 19.472], [2.086, 2.07, 24.688], [3.836, 3.366, 24.312], [5.587, 2.067, 24.678], [8.924, 10.082, 19.384], [7.289, 7.503, 20.611], [7.245, 0.973, 18.918], [2.087, 9.762, 24.724], [2.086, 4.515, 24.731], [9.068, 3.477, 20.92], [3.865, 9.084, 19.043], [9.083, 4.511, 24.73], [0.339, 10.089, 22.908], [3.829, 2.117, 22.725], [5.488, 8.772, 20.833], [2.085, 7.32, 24.671], [6.98, 5.688, 15.347], [7.335, 2.113, 22.723], [1.152, 6.215, 16.083], [7.493, 2.453, 15.774], [5.528, 6.278, 21.085], [2.516, 2.42, 14.973], [5.328, 5.047, 19.421], [5.695, 0.85, 21.053], [3.825, 7.365, 22.707], [9.332, 9.915, 14.856], [0.338, 8.612, 24.293], [5.589, 9.758, 24.72], [2.087, 0.708, 23.206], [7.337, 10.085, 22.902], [2.001, 8.725, 20.841], [7.905, 3.486, 18.693], [3.835, 10.09, 22.908], [0.245, 2.179, 20.561], [0.336, 3.366, 24.312], [3.99, 2.186, 20.65], [9.088, 7.315, 24.66], [0.359, 7.713, 20.532], [9.087, 5.946, 23.192], [2.086, 5.952, 23.197], [3.667, 7.695, 20.631], [3.779, 6.386, 19.026], [5.59, 4.512, 24.73], [9.595, 5.819, 14.124], [2.096, 1.441, 20.978], [5.585, 7.318, 24.658], [0.338, 2.117, 22.725], [7.336, 3.364, 24.308], [0.326, 6.323, 18.995], [9.026, 0.895, 21.024], [9.085, 9.756, 24.718], [7.187, 8.984, 19.187], [9.223, 4.929, 19.468], [9.088, 0.702, 23.201], [3.472, 3.928, 19.872], [7.335, 7.359, 22.704], [2.078, 5.2, 19.1], [2.696, 4.004, 17.373], [4.398, 1.104, 19.044], [4.706, 3.872, 14.763], [2.053, 6.143, 20.987], [5.677, 9.912, 17.462], [7.312, 6.003, 19.225], [8.868, 10.47, 16.966], [7.276, 4.275, 16.942], [2.294, 1.201, 17.425], [4.344, 6.722, 14.931], [10.019, 9.26, 13.052], [5.351, 10.011, 19.3], [4.134, 2.14, 13.604], [4.577, 0.325, 14.355], [7.181, 10.162, 15.01], [0.582, 10.556, 17.466], [0.525, 10.788, 15.364], [0.8, 1.769, 13.84], [10.309, 1.181, 18.877], [9.976, 6.343, 15.835], [9.187, 5.289, 17.087], [4.953, 1.972, 16.657], [2.524, 1.119, 12.756], [9.069, 8.696, 20.84], [3.242, 2.466, 16.654], [5.425, 5.487, 14.478]]}, "run_times": ["melt and quench of 2 cells with the learned potential PET-MAD, 64 runs (170 atoms): 4,254 to 5,451 s each on 4 vCPUs (AMD EPYC).", "r²SCAN relaxation, 128 runs (170 atoms): 150 to 1,060 s each on 16 vCPUs (AMD EPYC, Intel Xeon).", "HSE06 single point, 4 runs (170 atoms): 448 to 1,343 s each on 16 vCPUs (AMD EPYC, Intel Xeon)."]}